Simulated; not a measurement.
{"formula": "TbMn6Sn6", "space_group": "P6/mmm", "property": "electric field gradients and quadrupole couplings", "method": {"name": "r²SCAN", "program": "our DFT code", "known_error": "In our tests on 74 crystals, none a known magnet or with a U, 83 quadrupole couplings lay typically 10% from the measured ones, but small ones can be far off, and in four salts with nearly degenerate d orbitals Fe's Mössbauer splittings were mostly 1.6 to 3 times too large."}, "notes": ["The gradients are for atoms at rest. Vzz is the tensor's principal value of largest size. A coupling is the size of eQVzz/h, for the isotope's tabulated quadrupole moment Q (Stone, IAEA, INDC(NDS)-0833, 2021). A site's number counts its element's sites in the structure's order.", "Spin–orbit coupling is left out, which can move the gradients at and beside Sn. In our tests it moved some heavy elements' by next to nothing, and Bi's in Bi₂Se₃ by over half.", "The gradients are those of the magnetic state, whose order, uneven filling of the orbitals or slight distortion can give a site a gradient or an asymmetry that the structure's symmetry forbids. Where it makes a site's atoms differ, the largest is given. An NQR line leaves out the hyperfine field of that order, which would split it.", "In our tests on five metals of lanthanides with 4f in the core, each relaxed in both codes, our DFT code's and VASP's gradients at atoms other than the lanthanide and Pt differed by up to a quarter, and small ones and their asymmetries by more.", "Any hyperfine field from the 4f moments of Tb is left out.", "The remaining notes are on the crystal's structure and ground state.", "Tb is calculated as trivalent, with its 4f electrons held in the core, so their moment and levels are left out. Its PAW file is pslibrary's, regenerated with an added f projector that was set by agreement with VASP.", "The ground state's values with spin–orbit coupling are our DFT code's without it, plus the changes that VASP finds in r²SCAN, since our DFT code can't add it with our PAW files that hold 4f electrons in the core.", "r²SCAN can give a metal moments that are too large, or that the real one lacks, and can choose the wrong order.", "r²SCAN's large moments on Mn made several metals' volumes over 5% too large in our tests."], "caution": "Some of these results are doubtful; see the notes after them.", "structure": {"cell": {"a": 5.685, "c": 9.143}, "sites": [["Tb", "1a", 0, 0, 0], ["Mn", "6i", 0.5, 0, 0.2469], ["Sn", "2c", "1/3", "2/3", 0], ["Sn", "2d", "1/3", "2/3", 0.5], ["Sn", "2e", 0, 0, 0.3358]], "relaxed_in": "r²SCAN", "starting_structure": "a measured one from the Crystallography Open Database"}, "values": {"sites": {"Tb": {"Vzz_1e21_V_per_m2": null}, "Mn": {"Vzz_1e21_V_per_m2": -2.48, "asymmetry": 0.06, "Vzz_axis": "at right angles to c", "isotope": "55Mn", "quadrupole_coupling_size_MHz": 19.8, "highest_NQR_line_MHz": 5.94}, "Sn1": {"Vzz_1e21_V_per_m2": -10.8, "asymmetry": 0.0}, "Sn2": {"Vzz_1e21_V_per_m2": -18.0, "asymmetry": 0.0}, "Sn3": {"Vzz_1e21_V_per_m2": -3.18, "asymmetry": 0.0}}}, "ground_state": {"method": "r²SCAN", "program": "our DFT code", "energy_above_hull_meV_per_atom": 5, "magnetic_order_without_4f_moments": "ferromagnetic", "kind_of_order_is_decided_in_this_method": false}, "notes_on_the_results": {"notes": ["In 10²¹ V/m², Vzz comes out as −3.28 (asymmetry 0.00) at Tb. That isn't given as a value, since the 4f electrons are frozen as a round shell, which leaves out their own gradient.", "Among the atoms of Mn, Vzz lies along 3 different directions.", "By Löwdin's projections, Mn's d orbitals hold 5.67 electrons, and dxy + dx²−y² − (dxz + dyz)/2 − dz² is −0.04, with z along the axis of Vzz. These counts move charge from anions to cations, so they compare only between sites with like neighbours, and to about 0.03 electron. A positive imbalance makes Vzz more positive, but uneven p orbitals, which aren't counted, often outweigh it.", "At Sn1, Sn2 and Sn3, a coarser mesh of k-points may change the gradient by up to a quarter, or by 0.04 × 10²¹ V/m² where it is small.", "The remaining notes are on the crystal's structure and ground state.", "Its volume ends 7% larger than in the measured structure from which it began, which is beyond the usual error.", "The magnetic order is undecided, since the lowest states are too close to rank with confidence."]}, "run_times": {"this_property": ["Our DFT code, r²SCAN single point with electric field gradients, 2 runs (13 atoms, spin-polarised): 33 s (486 k-points) and 46 s (847 k-points) on 16 vCPUs (AMD EPYC).", "Our DFT code, r²SCAN single point (13 atoms, 600 k-points, spin-polarised): 43 s on 16 vCPUs (AMD EPYC).", "Together these used 33 vCPU-minutes."]}}